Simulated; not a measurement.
{"formula": "NbV2Rh", "space_group": "Ama2", "property": "electric field gradients and quadrupole couplings", "method": {"name": "r²SCAN", "program": "dft", "known_error": "In our tests on 74 crystals, 83 quadrupole couplings of various elements lay typically 10% from the measured ones, and within 25% four times in five, though small ones can be far off."}, "notes": ["The gradients are for atoms at rest. Vzz is the tensor's principal value of largest size. A coupling is the size of eQVzz/h, for the isotope's tabulated quadrupole moment Q (Stone, IAEA, INDC(NDS)-0833, 2021). A site's number counts its element's sites in the structure's order."], "caution": "Some of these results are doubtful; see the notes after them.", "values": {"sites": {"Nb": {"Vzz_1e21_V_per_m2": 11.9, "asymmetry": 0.05, "Vzz_axis": "towards a neighbouring V", "isotope": "93Nb", "quadrupole_coupling_size_MHz": 92.0, "highest_NQR_line_MHz": 15.3}, "V1": {"Vzz_1e21_V_per_m2": 0.38, "asymmetry": 0.21, "isotope": "51V", "quadrupole_coupling_size_MHz": 0.48, "highest_NQR_line_MHz": 0.102}, "V2": {"Vzz_1e21_V_per_m2": 1.45, "asymmetry": 0.33, "isotope": "51V", "quadrupole_coupling_size_MHz": 1.82, "highest_NQR_line_MHz": 0.386}, "Rh": {"Vzz_1e21_V_per_m2": 0.58, "asymmetry": 0.62}}}, "structure": {"cell": {"a": 4.883, "b": 6.938, "c": 6.922}, "sites": [["Nb", "4b", 0.25, 0.1291, 0], ["V", "4a", 0, 0, 0.378], ["V", "4b", 0.25, 0.3781, 0.2474], ["Rh", "4b", 0.25, 0.2456, 0.6241]], "relaxed_in": "r²SCAN", "starting_structure": "a calculated one from the Open Quantum Materials Database"}, "ground_state": {"method": "r²SCAN", "program": "dft", "energy_above_hull_meV_per_atom": 48, "magnetic_order": "none"}, "notes_on_the_results": {"notes": ["Among the atoms of Nb, Vzz lies along 2 different directions.", "By Löwdin's projections, Nb's d orbitals hold 4.45 electrons, and dxy + dx²−y² − (dxz + dyz)/2 − dz² is −0.35, with z along the axis of Vzz. These counts move charge from anions to cations, so they compare only between sites with like neighbours, and to about 0.03 electron. A positive imbalance makes Vzz more positive, but uneven p orbitals, which aren't counted, often outweigh it.", "At V1, V2 and Rh, a coarser mesh of k-points may change the gradient by up to a quarter, or by 0.04 × 10²¹ V/m² where it is small."]}, "run_times": {"this_property": ["r²SCAN single point with electric field gradients, 2 runs (8 atoms): 16 s (1,458 k-points) and 44 s (3,380 k-points) on 16 vCPUs (AMD EPYC).", "r²SCAN single point (8 atoms, 700 k-points): 41 s on 4 vCPUs (AMD EPYC).", "Together these used 19 vCPU-minutes."]}}